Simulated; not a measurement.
{"formula": "Ca3(PO4)2", "space_group": "Amm2", "property": "spin–orbit splittings at the band edges", "method": {"name": "r²SCAN with spin–orbit coupling", "program": "dft", "known_error": "In our tests on 11 semiconductors with no atom heavier than tellurium, r²SCAN's split-off energies were typically 5% under the measured ones (in Carrier and Wei, arXiv:cond-mat/0403409), while its gaps are usually too narrow, and its spin splittings have had only one test against measurement (Sakano et al., arXiv:1205.3005)."}, "notes": ["The bands, and so the gap, were made self-consistent with spin–orbit coupling, with no atom moved.", "Coordinates of k are in the reciprocal axes of the conventional cell.", "The remaining notes are on the crystal's structure and ground state.", "The gap in r²SCAN is typically 20 to 30% too narrow, by our tests."], "caution": "The crystal's structure or ground state is in some doubt; see the notes after the results.", "values": {"r²SCAN_gap_without_the_coupling_eV": 5.3, "r²SCAN_gap_with_the_coupling_eV": 5.3, "valence_top_at": "zone-boundary point k = (0.5, 0, 0)", "conduction_bottom_at": "Γ", "valence_spin_splitting_meV": 0, "valence_spin_splitting_coefficient_α_eV_Å": "under 0.05", "conduction_spin_splitting_meV": 0, "conduction_spin_splitting_coefficient_α_eV_Å": "under 0.05"}, "structure": {"cell": {"a": 7.159, "b": 5.564, "c": 8.806}, "sites": [["Ca", "2a", 0, 0, 0], ["Ca", "4c", 0.2716, 0, 0.3161], ["P", "2a", 0, 0, 0.6576], ["P", "2b", 0.5, 0, 0.9564], ["O", "4c", 0.1726, 0, 0.5592], ["O", "4c", 0.3193, 0, 0.0534], ["O", "4d", 0, 0.2262, 0.7657], ["O", "4e", 0.5, 0.2263, 0.8559]], "relaxed_in": "r²SCAN", "starting_structure": "a calculated one from the Materials Project"}, "ground_state": {"method": "r²SCAN", "program": "dft", "energy_above_hull_meV_per_atom": 89, "magnetic_order": "none"}, "notes_on_the_results": {"notes": ["Without the coupling, neither edge is a threefold level that lies clear of the other bands, so no split-off energy is given.", "Spins at the valence edge: the band's two branches lie within 1 meV of each other. Near the zone-boundary point k = (0.5, 0, 0) they have no splitting that is linear in k, or one with a coefficient under 0.05 eV Å.", "Spins at the conduction edge: the band's two branches lie within 1 meV of each other. Near Γ they have no splitting that is linear in k, or one with a coefficient under 0.05 eV Å.", "The remaining notes are on the crystal's structure and ground state.", "The crystal's relaxation began in space group C2 with 13 atoms in the primitive cell, and ended within 0.03 Å of the higher symmetry of space group Amm2.", "The crystal lies 89 meV per atom above another structure of this formula, one from the Materials Project in space group R3.", "Another structure of this formula, a measured one (COD 9005865) in space group R-3m, lies 75 meV per atom below the crystal."]}, "run_times": {"this_property": ["r²SCAN+SOC single point with band energies (13 atoms, 60 k-points, with a search for the band edges over many further k-points): 1.7 min on 16 vCPUs (Intel Xeon)."]}}